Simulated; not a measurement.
{"formula": "AsP", "space_group": "R-3m", "property": "phonon spectrum", "method": {"name": "harmonic phonons by finite displacements in r²SCAN+rVV10", "program": "The DFT code for the forces and phonopy 4.13 for the dynamical matrices, with our own scripts for the force constants, their interpolation and the sums", "known_error": "In our tests on crystals that r²SCAN makes metals without moments, the entropy at 298 K was typically 2% from the measured one and at worst 13% too low (13 crystals), the highest optical frequency at Γ, without any longitudinal shift, typically 4% and at worst 14% (14), and the zone's boundary wasn't tested. Those tests had phonopy's usual interpolation, and not this one, which hasn't been tested against measurement. It's least sure for the softest sound waves, which it can make too stiff or too soft, and so for the displacements, above all in layers, chains or molecules."}, "notes": ["The force constants are from frozen waves at 4 distinct wavevectors, on a superlattice that is at least 7 Å across. The softest waves were calculated again with more k-points.", "The electrons are smeared by 0.15 eV, which weakens any anomaly that comes from the Fermi surface.", "The sums over the modes are given whether or not the crystal survives to each temperature, and leave out anharmonicity, thermal expansion and the electrons' part.", "The k-points can move a metal's low modes far: in our tests a denser mesh raised one by half in one metal, and made a large imaginary one real in another.", "An instability that the Fermi surface causes between the calculated wavevectors could be missed, as could a weak one to a uniform strain.", "The Debye temperature is that of a Debye spectrum with the same mean frequency, and can lie far from the usual one, which rests on the sound waves.", "Wavevectors q are in the reciprocal axes of the conventional cell."], "caution": "Some of these results are doubtful; see the notes after them.", "structure": {"cell": {"a": 3.534, "c": 22.62}, "sites": [["As", "6c", 0, 0, 0.0962], ["P", "6c", 0, 0, 0.3743]], "relaxed_in": "r²SCAN+rVV10", "starting_structure": "a calculated one from the Alexandria database"}, "values": {"has_imaginary_modes": false, "highest_frequency_cm-1": 382, "optical_frequencies_at_gamma_cm-1": [91, 91, 104, 279, 279, 317, 317, 373, 381], "frequencies_at_zone_boundary_cm-1": {"q = (0, 0, 3/2)": [24, 24, 36, 89, 89, 99, 284, 284, 317, 317, 380, 381], "q = (0, 1/2, 1)": [105, 116, 124, 128, 154, 160, 256, 265, 291, 296, 345, 366], "q = (1/2, 0, 1/2)": [112, 121, 122, 124, 150, 159, 261, 273, 294, 296, 349, 367]}, "dispersion_cm-1": {"(ζ, 0, 0)": {"ζ = 0": [0, 0, 0, 91, 91, 104, 279, 279, 317, 317, 373, 381], "ζ = 3/8*": [90, 102, 112, 117, 157, 161, 267, 284, 297, 305, 341, 361], "ζ = 3/4*": [52, 88, 91, 103, 131, 146, 278, 303, 307, 317, 342, 356], "ζ = 9/8*": [35, 54, 69, 93, 101, 111, 282, 292, 312, 318, 369, 370], "ζ = 3/2": [105, 116, 124, 128, 154, 160, 256, 265, 291, 296, 345, 366]}, "(ζ, ζ, 0)": {"ζ = 0": [0, 0, 0, 91, 91, 104, 279, 279, 317, 317, 373, 381], "ζ = 1/6*": [63, 87, 111, 112, 140, 148, 279, 293, 317, 317, 337, 343], "ζ = 1/4*": [97, 100, 143, 147, 148, 153, 277, 280, 302, 318, 329, 333], "ζ = 1/3*": [111, 113, 127, 147, 165, 165, 280, 281, 309, 313, 313, 326], "ζ = 1/2": [105, 116, 124, 128, 154, 160, 256, 265, 291, 296, 345, 366]}, "(0, 0, ζ)": {"ζ = 0": [0, 0, 0, 91, 91, 104, 279, 279, 317, 317, 373, 381], "ζ = 3/8*": [9, 9, 13, 91, 91, 103, 279, 279, 317, 317, 374, 381], "ζ = 3/4*": [17, 17, 25, 90, 90, 101, 281, 281, 317, 317, 376, 382], "ζ = 9/8*": [22, 22, 33, 90, 90, 100, 283, 283, 317, 317, 379, 382], "ζ = 3/2": [24, 24, 36, 89, 89, 99, 284, 284, 317, 317, 380, 381]}}, "density_of_states": {"bin_width_cm-1": 20, "percent_of_modes": [0, 1, 2, 3, 9, 12, 9, 12, 2, 0, 0, 0, 0, 9, 11, 12, 7, 8, 3, 0]}, "mean_frequency_cm-1": 214, "mean_frequency_by_element_cm-1": {"As": 159, "P": 268}, "debye_temperature_of_the_mean_frequency_K": 410, "widest_gap_cm-1": 91, "branch_groups": [{"branches": 6, "range_cm-1": [0, 165], "kinetic_energy_percent": {"As": 79, "P": 21}}, {"branches": 6, "range_cm-1": [256, 382], "kinetic_energy_percent": {"P": 79, "As": 21}}], "zero_point_energy_meV_per_atom": 39.7, "vibrational_free_energy_meV_per_atom": {"50 K": 39, "100 K": 36, "200 K": 21, "298 K": -5, "600 K": -124, "1000 K": -341}, "vibrational_entropy_J_per_K_mol_atoms": {"50 K": 2.7, "100 K": 9.0, "200 K": 20.6, "298 K": 29.1, "600 K": 45.6, "1000 K": 58.1}, "isochoric_heat_capacity_J_per_K_mol_atoms": {"50 K": 5.7, "100 K": 12.8, "200 K": 20.1, "298 K": 22.5, "600 K": 24.3, "1000 K": 24.7}, "isochoric_specific_heat_at_298_K_J_per_g_K": 0.425, "mean_on_site_force_constant_N_per_m": {"As": 143, "P": 146}, "rms_displacement_along_one_axis_at_298_K_Å": {"As": 0.098, "P": 0.1}, "rms_displacement_along_one_axis_at_0_K_Å": {"As": 0.043, "P": 0.051}, "rms_displacement_by_axis_at_298_K_Å": {"As": {"c": 0.114, "perpendicular to c": 0.089}, "P": {"c": 0.127, "perpendicular to c": 0.083}}}, "ground_state": {"method": "r²SCAN+rVV10", "program": "dft", "energy_above_hull_meV_per_atom": 47, "magnetic_order": "none"}, "notes_on_the_results": {"notes": ["For the interpolation, each force constant is shared among its pair's periodic images, with weights that fall as the seventh power of their distance, and the shares are then adjusted to meet Born and Huang's conditions of rotational invariance and zero stress. That leaves the modes at the superlattice's own wavevectors as they were calculated.", "The zone's boundary is listed only where a wave doubles the cell. The softest mode there has 70% of its kinetic energy on As and 30% on P, and moves the atoms mostly perpendicular to c.", "The displacements are rough, since they rest on long waves that slide layers, chains or molecules past one another.", "The dispersion's lines are in the reciprocal axes of the conventional cell, and run from Γ up to the wave that doubles the primitive cell. A point with * is interpolated, which is least sure for the lowest branches, and can make a real mode imaginary, or an imaginary one real. On a superlattice under 10 Å across, a low mode with * can be off by half or more, as one was in our test of HfVGe.", "The remaining notes are on the crystal's structure and ground state.", "Another structure of this formula, one from the Materials Project in space group C2/m, lies 22 meV per atom below the crystal."]}, "run_times": {"this_property": ["r²SCAN+rVV10 single point, 18 runs: from 13 s (4 atoms, 1,944 k-points) to 2.6 min (4 atoms, 4,840 k-points) on 16 vCPUs, summing to 15 min.", "phonopy, phonon spectrum and thermal properties from given force constants (4 atoms): 1 s on 4 vCPUs (Intel Xeon).", "phonopy, phonon spectrum and thermal properties from given force constants (4 atoms): 1 s on 1 vCPU (Intel Xeon).", "phonopy, phonon density of states from given force constants (4 atoms): 1 s on 1 vCPU (Intel Xeon).", "phonopy, phonon dispersion from given force constants (4 atoms): 1 s on 1 vCPU (Intel Xeon).", "Together these used 3.9 vCPU-hours."]}}